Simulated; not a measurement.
{"formula": "Mg2Cd2TeSe3", "space_group": "C2", "property": "lattice thermal conductivity", "of": {"temperature_K": 300}, "method": {"name": "the phonons' Boltzmann equation with three-phonon, four-phonon and isotope scattering, and wave-like tunnelling between branches, on forces from r²SCAN+rVV10", "program": "The DFT code, phono3py 4.13 and FourPhonon 1.3, with our own scripts for the force constants", "known_error": "In our test of r²SCAN near 300 K on 44 crystals that are bonded in three dimensions, it lay typically 13% above single crystals' measured values and 50% above polycrystals', and one in ten was off by a factor of 2."}, "notes": ["Mg and Cd are ordered here on sites with like surroundings, over which a real sample may mix them at random. The conductivity is the ordered model's. Scattering by disorder is left out, so the disordered alloy's may be several times lower, above all where it mixes unlike masses.", "The conductivity is a mean over directions, for the perfect lattice as it is at 0 K, whether or not that survives to this temperature.", "The force constants were fitted to the forces in 178 randomly displaced supercells, with Born charges found by perturbation theory with r²SCAN.", "The strongest bonds set the cubic forces' share, which says little of a loosely held atom.", "The carriers' medians are weighted by the heat that each mode carries, and that of the free path needn't be the product of the other two. These medians follow whichever modes still carry the heat, so more scattering can raise them.", "Branches are counted from the lowest at each wavevector.", "The phonons' mesh has 1,210 wavevectors, and a listed mode's share of the heat is that of all its equivalent wavevectors together. The modes nearest Γ also stand for the longer waves that the mesh misses, so their shares, and those of the lowest frequencies, depend on the mesh. The four-phonon rates are sampled at random, so the lifetime and share of a mode that is scattered mostly that way can be far off.", "Tunnelling between branches is in the conductivity, and is left out of the shares of the heat and of the medians.", "The grains' walls are taken to scatter every phonon. The values by axis within one grain have the bulk crystal's tunnelling.", "An element's sites are numbered in the order in which the structure lists them.", "Wavevectors q are in the reciprocal axes of the conventional cell.", "The values leave out spin–orbit coupling.", "The remaining notes are on the crystal's structure and ground state.", "The gap in r²SCAN+rVV10 is typically 20 to 30% too narrow, by our tests.", "With spin–orbit coupling a gap in r²SCAN+rVV10 is usually too narrow, so it needn't be nearer the real one than the gap without."], "structure": {"cell": {"a": 13.672, "b": 6.128, "c": 6.129, "beta": 116.44}, "sites": [["Mg", "4c", 0.132, 0, 0.3975], ["Cd", "4c", 0.128, 0.4753, 0.8691], ["Te", "2a", 0, 0.7496, 0], ["Se", "2b", 0, 0.2245, 0.5], ["Se", "4c", 0.25, 0.2359, 0.2595]], "relaxed_in": "r²SCAN+rVV10", "starting_structure": "a calculated one from the Open Quantum Materials Database"}, "values": {"conductivity_W_per_m_K": 4.4, "conductivity_by_axis_W_per_m_K": {"a": 4.4, "b": 4.2, "c": 4.4}, "principal_conductivities_W_per_m_K": [4.2, 4.3, 4.7], "isotopically_pure_conductivity_W_per_m_K": 4.5, "conductivity_in_100_nm_grains_W_per_m_K": 2.2, "conductivity_by_axis_within_one_100_nm_grain_W_per_m_K": {"a": 2.1, "b": 2.2, "c": 2.2}, "frequency_below_which_heat_is_carried_in_100_nm_grains_cm-1": {"50%": 36, "90%": 99}, "percent_of_heat_by_the_lowest_three_branches_in_100_nm_grains": 63, "lattice_thermal_diffusivity_mm2_per_s": 3.2, "isochoric_heat_capacity_MJ_per_m3_K": 1.36, "heat_carriers": {"median_free_path_nm": 130, "median_speed_km_per_s": 1.9, "median_lifetime_ps": 59, "percent_of_heat_capacity_that_carries_half_the_heat": 0.63}, "frequency_below_which_heat_is_carried_cm-1": {"50%": 27, "90%": 68}, "percent_of_heat_by_frequency_cm-1": {"0 to 20": 32, "20 to 30": 24, "30 to 40": 20, "40 to 50": 7, "50 to 60": 5, "60 to 70": 3, "70 to 80": 2, "80 to 90": 1, "90 to 100": 2, "over 100": 5}, "percent_of_heat_by_branch": {"1": 27, "2": 31, "3": 22, "4": 2, "5": 4, "6": 3, "7 to 24": 11}, "modes_that_carry_the_most_heat": [{"branch": 3, "at": "q = (0, 0, 1/11)", "equivalent_wavevectors": 2, "frequency_cm-1": 21, "speed_km_per_s": 3.8, "lifetime_ps": 160, "percent_of_heat": 3.0}, {"branch": 3, "at": "q = (0, 1/11, 1/11)", "equivalent_wavevectors": 4, "frequency_cm-1": 30, "speed_km_per_s": 4.0, "lifetime_ps": 72, "percent_of_heat": 2.4}, {"branch": 3, "at": "q = (1/5, 0, −1/11)", "equivalent_wavevectors": 2, "frequency_cm-1": 22, "speed_km_per_s": 3.7, "lifetime_ps": 130, "percent_of_heat": 2.3}, {"branch": 3, "at": "q = (1/5, 0, 0)", "equivalent_wavevectors": 2, "frequency_cm-1": 20, "speed_km_per_s": 3.5, "lifetime_ps": 150, "percent_of_heat": 2.3}, {"branch": 3, "at": "q = (0, 1/11, 0)", "equivalent_wavevectors": 2, "frequency_cm-1": 18, "speed_km_per_s": 3.6, "lifetime_ps": 140, "percent_of_heat": 2.2}, {"branch": 3, "at": "q = (1/5, 1/11, 0)", "equivalent_wavevectors": 4, "frequency_cm-1": 28, "speed_km_per_s": 3.5, "lifetime_ps": 74, "percent_of_heat": 2.0}, {"branch": 2, "at": "q = (0, 1/11, 1/11)", "equivalent_wavevectors": 4, "frequency_cm-1": 14, "speed_km_per_s": 2.4, "lifetime_ps": 160, "percent_of_heat": 1.9}, {"branch": 3, "at": "q = (1/5, 1/11, −1/11)", "equivalent_wavevectors": 4, "frequency_cm-1": 31, "speed_km_per_s": 3.7, "lifetime_ps": 62, "percent_of_heat": 1.9}], "heat_capacity_weighted_anharmonic_linewidth_percent_of_frequency": 1.4, "cubic_forces_at_classical_thermal_displacements_percent_of_harmonic": 23, "four_phonon_percent_of_heat_carrying_phonons_scattering": 18, "tunnelling_percent_of_conductivity": 2}, "ground_state": {"method": "r²SCAN+rVV10", "program": "dft", "energy_above_hull_meV_per_atom": 49, "magnetic_order": "none"}, "notes_on_the_results": {"notes": ["The direction of the lowest principal value lies along b.", "The conductivity would be 24% higher without four-phonon scattering, and 1% lower in the relaxation-time approximation.", "Our own correction for the longest sound waves, which phono3py's mesh samples poorly, gives 14% of the conductivity.", "Tunnelling isn't calculated again for the mean values without four-phonon scattering, with one isotope of each element and in grains, but is held at 0.07 W/(m K).", "By the fitted force constants, the lowest optical mode at Γ is 48 cm⁻¹, with 60% of its kinetic energy on Cd, 21% on Se (16% on Se2) and 16% on Te; and the lowest mode of the waves that double the cell, at q = (1/2, 1/2, 1/2), is 33 cm⁻¹, with 52% of its kinetic energy on Cd, 28% on Te and 18% on Se (12% on Se2). Under 40 cm⁻¹ the fit can be off by tens of cm⁻¹, and can hide a weak instability.", "A separate calculation of its harmonic spectrum, by frozen waves, found no imaginary mode at its own wavevectors."]}, "run_times": {"this_property": ["Drawing of randomly displaced supercells: 1 s on 4 vCPUs (AMD EPYC).", "r²SCAN+rVV10 single point, 162 runs: from 9 s (32 atoms, 2×2×2 k-mesh) to 36 s (40 atoms, 16 k-points) on 16 vCPUs (AMD EPYC), summing to 43 min.", "r²SCAN+rVV10 single point, 20 runs (24 atoms, 9 k-points): 19 to 27 s each on 4 vCPUs (AMD EPYC), summing to 8.2 min.", "r²SCAN DFPT permittivity and Born charges with their ground state (8 atoms, 72 k-points, 7×7×7 k-mesh for the density and further k-points of its own for the field's response): 96 s on 16 vCPUs (Intel Xeon).", "phono3py and FourPhonon, phonon Boltzmann transport with three-phonon scattering and randomly sampled four-phonon processes, after a fit of force constants to given forces (8 atoms, 1,210 three-phonon q-points): 5.3 min on 16 vCPUs (AMD EPYC).", "Together these used 14 vCPU-hours."]}}